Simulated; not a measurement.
{"formula": "AuU(PO4)2", "space_group": "C2/m", "property": "magnetic ordering temperature, exchange couplings and magnons", "method": {"name": "r²SCAN+U (U = 1 eV on uranium) fit to collinear orders' energies, with a classical Monte Carlo", "program": "The DFT code and UppASD 6.0.2", "known_error": "Our tests had too few crystals with such spins to give its error."}, "notes": ["These values belong to the calculated collinear order, which may well not be the real one, and another order would have others.", "The couplings are from the energies of collinear orders, with the relaxed crystal held. 10 runs were made, in cells of up to 24 atoms. The k-meshes have 24 to 30 points.", "The Curie–Weiss temperature is much rougher than an ordering temperature, and can have the wrong sign where couplings compete.", "With the same couplings, quantum spins S would have mean-field and Curie–Weiss temperatures (S + 1)/S times as large as these classical ones.", "With a U the couplings and magnons may still be too strong. Classical spins order too low, which can hide that in the temperature.", "The remaining notes are on the crystal's structure and ground state.", "The ground state's moments on uranium are the spins alone, without the orbital moments that spin–orbit coupling brings. The real moments on uranium, and their order, may be quite different, or they may vanish.", "In our tests on UO₂, CeO₂ and CeF₃, the gap in r²SCAN+U was about 1 to 3 eV too narrow (against the measured gaps in Chen and Kaltsoyannis, J. Phys. Chem. C 126, 11426, 2022; Lukens et al., Chemical Science, 2023; and Itoh et al., Journal of Luminescence, 2009).", "With spin–orbit coupling a gap in r²SCAN+U is usually too narrow, so it needn't be nearer the real one than the gap without.", "r²SCAN+U can choose the wrong magnetic order, or give one to a crystal that really has none."], "caution": "Some of these results are doubtful; see the notes after them.", "values": {"neel_temperature_K": null}, "structure": {"cell": {"a": 9.405, "b": 5.584, "c": 8.459, "beta": 105.36}, "sites": [["Au", "2a", 0, 0, 0], ["U", "2c", 0, 0, 0.5], ["P", "4i", 0.2936, 0, 0.287], ["O", "4i", 0.1853, 0, 0.3972], ["O", "4i", 0.2176, 0, 0.107], ["O", "8j", 0.106, 0.2772, 0.6657]], "relaxed_in": "r²SCAN+U (U = 1 eV on uranium)", "starting_structure": "a calculated one from the Alexandria database"}, "ground_state": {"method": "r²SCAN+U", "program": "dft", "energy_above_hull_meV_per_atom": 39, "magnetic_order": "antiferromagnetic", "kind_of_order_is_decided_in_this_method": false}, "notes_on_the_results": {"notes": ["Because of the f moments of U, none of the figures below is given as a value.", "They are fitted to E = −Σ J e·e over pairs of unit vectors, so a positive J favours parallel spins. There are 4 couplings, out to 9.0 Å, which take in those of longer bonds. Of the couplings, 3 are too small to tell from none, and taken as none. The fit misses the energies by 0.01 meV per spin, where those energies span 0.34 meV per spin. The spins are U 1.0 μB, by the orders' net moments. Spin–orbit coupling is left out, and the functional describes the f moments of U badly, so what follows may be far from the truth.", "The chief couplings in meV, each with the first atom's number of such neighbours and how their spins lie: U–U −0.16 (2 at 5.58 Å, opposed).", "All of one atom's couplings add up to: U +0.33 meV. In such a sum each counts as positive where it favours this order. In the model, parallel spins lie 0.33 meV per spin above this order, with the structure held.", "In the model this order is stable against every small turn, so no spiral, canting or other order lies lower.", "In a classical Monte Carlo (UppASD) it orders at 0.04 K, against 1.3 K in mean field. Its couplings of over a twentieth of the strongest join the spins only into chains. The Monte Carlo's figure then rests on what little holds the order together, and on the shape of the sample that was simulated, so it isn't given as a value. Whether and where the real crystal orders would also depend on quantum fluctuations and on the anisotropy, which is left out. The Curie–Weiss temperature is −1.3 K for these classical spins.", "Magnons, by UppASD's linear spin-wave theory without anisotropy: their band is 0.65 meV wide, and long waves travel at 0.55 km/s in the fastest direction. The long waves' speed in the slowest direction couldn't be settled.", "The remaining notes are on the crystal's structure and ground state.", "The magnetic order is undecided, since the lowest states are too close to rank with confidence.", "The gap depends on the order: in r²SCAN+U and on the same k-points, another state, with a net moment of 1.0 μB per formula unit, has a gap that is 0.08 eV narrower."]}, "run_times": {"this_property": ["r²SCAN+U single point, 6 runs (24 atoms, 30 k-points, spin-polarised): 18 to 43 s each on 16 vCPUs, summing to 3.1 min.", "r²SCAN+U single point, 4 runs (24 atoms, 24 k-points, spin-polarised): 81 s to 1.9 min each on 4 vCPUs (Intel Xeon), summing to 6.4 min.", "UppASD, classical Heisenberg Monte Carlo temperature scan with the model's ground state and spin waves (2 spins and 2 couplings per cell, supercells of some thousands of spins): 19 s on 16 vCPUs (AMD EPYC).", "Together these used 80 vCPU-minutes."]}}